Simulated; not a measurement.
{"formula": "TlMnZrTe3", "space_group": "Cmcm", "property": "electric field gradients and quadrupole couplings", "method": {"name": "r²SCAN+rVV10", "program": "dft", "known_error": "In our tests on 74 crystals, none a known magnet or with a U, 83 quadrupole couplings lay typically 10% from the measured ones, but small ones can be far off, and in four salts with nearly degenerate d orbitals Fe's Mössbauer splittings were mostly 1.6 to 3 times too large."}, "notes": ["The gradients are for atoms at rest. Vzz is the tensor's principal value of largest size. A coupling is the size of eQVzz/h, for the isotope's tabulated quadrupole moment Q (Stone, IAEA, INDC(NDS)-0833, 2021). A site's number counts its element's sites in the structure's order.", "Spin–orbit coupling is left out, which can move the gradients at and beside Tl and Te. In our tests it moved some heavy elements' by next to nothing, and Bi's in Bi₂Se₃ by over half.", "We haven't compared a gradient at Tl with measurement, so the known error doesn't cover it.", "The gradients are those of the magnetic state, whose order, uneven filling of the orbitals or slight distortion can give a site a gradient or an asymmetry that the structure's symmetry forbids. Where it makes a site's atoms differ, the largest is given. An NQR line leaves out the hyperfine field of that order, which would split it.", "The remaining notes are on the crystal's structure and ground state.", "r²SCAN+rVV10 can give a metal moments that are too large, or that the real one lacks, and can choose the wrong order."], "caution": "Some of these results are doubtful; see the notes after them.", "structure": {"cell": {"a": 4.14, "b": 15.256, "c": 10.962}, "sites": [["Tl", "4c", 0, 0.2454, 0.25], ["Mn", "4c", 0, 0.5418, 0.25], ["Zr", "4a", 0, 0, 0], ["Te", "4c", 0, 0.928, 0.25], ["Te", "8f", 0, 0.3649, 0.5442]], "relaxed_in": "r²SCAN+rVV10", "starting_structure": "a calculated one from the Alexandria database"}, "values": {"sites": {"Tl": {"Vzz_1e21_V_per_m2": 3.28, "asymmetry": 0.17}, "Mn": {"Vzz_1e21_V_per_m2": -2.67, "asymmetry": 0.54, "Vzz_axis": "along c", "isotope": "55Mn", "quadrupole_coupling_size_MHz": 21.3, "highest_NQR_line_MHz": 6.09}, "Zr": {"Vzz_1e21_V_per_m2": -1.62, "asymmetry": 0.53, "isotope": "91Zr", "quadrupole_coupling_size_MHz": 6.88, "highest_NQR_line_MHz": 1.97}, "Te1": {"Vzz_1e21_V_per_m2": 3.1, "asymmetry": 0.39}, "Te2": {"Vzz_1e21_V_per_m2": 1.44, "asymmetry": 0.64}}}, "ground_state": {"method": "r²SCAN+rVV10", "program": "dft", "energy_above_hull_meV_per_atom": 8, "magnetic_order": "ferrimagnetic", "kind_of_order_is_decided_in_this_method": false}, "notes_on_the_results": {"notes": ["By Löwdin's projections, Mn's d orbitals hold 5.53 electrons, and dxy + dx²−y² − (dxz + dyz)/2 − dz² is −0.09, with z along the axis of Vzz. These counts move charge from anions to cations, so they compare only between sites with like neighbours, and to about 0.03 electron. A positive imbalance makes Vzz more positive, but uneven p orbitals, which aren't counted, often outweigh it.", "At Tl, Zr, Te1 and Te2, a coarser mesh of k-points may change the gradient by up to a quarter, or by 0.04 × 10²¹ V/m² where it is small.", "The remaining notes are on the crystal's structure and ground state.", "The magnetic order is undecided, since the lowest states are too close to rank with confidence."]}, "run_times": {"this_property": ["r²SCAN+rVV10 single point with electric field gradients, 2 runs (12 atoms, spin-polarised): 85 s (288 k-points) and 1.7 min (600 k-points) on 16 vCPUs (Intel Xeon).", "r²SCAN+rVV10 single point (12 atoms, 288 k-points, spin-polarised): 1.9 min on 16 vCPUs (Intel Xeon).", "Together these used 80 vCPU-minutes."]}}